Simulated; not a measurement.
{"formula": "Ag3PS4", "space_group": "Pmn2_1", "property": "band gap", "method": {"name": "HSE06, without phonons or spin–orbit coupling, but for the values that name the coupling", "program": "dft", "known_error": "In our tests on 80 compounds of Cu or Ag, HSE06 missed the measured gap by 0.35 eV on average, and was usually too narrow."}, "structure": {"cell": {"a": 7.638, "b": 6.907, "c": 6.51}, "sites": [["Ag", "2a", 0, 0.1479, 0], ["Ag", "4b", 0.2234, 0.2996, 0.4452], ["P", "2a", 0, 0.8054, 0.4688], ["S", "2a", 0, 0.0763, 0.6011], ["S", "2a", 0, 0.8084, 0.1543], ["S", "4b", 0.2202, 0.6568, 0.567]], "relaxed_in": "r²SCAN", "starting_structure": "a measured one from the Crystallography Open Database"}, "values": {"band_gap_eV": 2.25, "gap_type": "direct", "valence_top_at": "Γ", "conduction_bottom_at": "Γ", "least_direct_gap_eV": 2.25, "band_gap_with_spin_orbit_eV": 2.25}, "measured": ["The measured optical gap is 2.43 eV, at room temperature, by diffuse reflectance, taken here to be of the form with space group Pmn2_1 (Yang et al., Dalton Transactions, 2021).", "A measured optical gap includes the effect of vibrations, which usually narrow it, by as much as 1 eV in the widest gaps. The exciton's binding lowers it too, and only some calculations include that. It can lie above a calculated one where the gap is indirect or forbidden, or where it is read from a Tauc plot, which depends on the kind of transition that is assumed."], "ground_state": {"method": "r²SCAN", "program": "dft", "energy_above_hull_meV_per_atom": 0, "band_gap_eV": 1.52, "magnetic_order": "none"}, "notes_on_the_results": {"notes": ["Spin–orbit coupling doesn't change the gap in r²SCAN on this structure, and so is taken not to change HSE06's."]}, "run_times": {"this_property": ["HSE06 single point (16 atoms, 36 k-points): 2.0 min on 16 vCPUs (Intel Xeon).", "r²SCAN+SOC single point with band energies (16 atoms, 36 k-points, with a search for the band edges): 6.0 min on 16 vCPUs (Intel Xeon).", "Together these used 2.1 vCPU-hours.", "Of these, the runs added for a study of the band edges with spin–orbit coupling used 95 vCPU-minutes."]}}